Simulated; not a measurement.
{"what": "The passage of one Ca atom through monolayer InSe with no defect.", "series": ["Metals through monolayer InSe with no defect (the metal changes)", "Ca through openings in monolayer InSe (the opening changes)", "Ca through sheets with no defect (the sheet changes)"], "method": "Plane-wave PAW DFT in our DFT code, with a smooth cutoff about 450 eV, Gaussian smearing of 0.01 eV, a dipole correction and a search for lower electronic states at each minimum and top. Structures, and every value that names no other method, are from r²SCAN+rVV10 on Γ alone, at its own lattice constant. The values of HSE06+rVV10, rev-vdW-DF2, RPBE are single points at those structures, and not their own minima or saddles. HSE06's rVV10 has our DFT code's own fitted damping. RPBE has no dispersion. Each value under energies includes the change that r²SCAN+rVV10 gave on a Γ-centred 3×3 k-mesh. The periodic cell is neutral, with one guest, and the sheet free-standing, with no substrate, metal film or field. Energies are static, with no zero-point or thermal terms, and with collinear spin and no spin–orbit coupling.", "search": "The learned potential PET-MAD-S 1.6 proposed the structures: it dropped the atom on up to ten spots of each face (or of one, where they're alike) and put it at 16 random places in the sheet, all within 2.9 Å of the cell's middle, and relaxed 3 ways through, of which 1 had its minima relaxed in DFT. The minima and tops given here were then relaxed in r²SCAN+rVV10, with every atom free and the cell fixed, the tops by a climbing elastic band. The atom was also dropped on any of the usual sites that those lacked in r²SCAN+rVV10 itself. The path is the lowest over all those hops, which may be joined through copies by symmetry. Hops that looked far lower than the highest weren't climbed. No path was tried on which the atom stays behind in place of one of the sheet's, so a lower route may exist.", "lab_check": "The barriers are unchecked, as we found no measured one for a metal's passage through a known opening. Against related measurements, mostly on supported sheets or bulk crystals, r²SCAN+rVV10 missed two of our marks. Taking a top under the free atom's energy plus 0.3 eV as passable, it gave 4 of 5 reported outcomes (3 of them inferred with DFT's help), but not the only one that was blocked, Au at bilayer silica. For K on graphene it gave a binding 46% (0.46 eV) stronger, and a height just over 7% lower, than those on graphite, against marks of 25% and 7%. It met our marks on 6 bond lengths in graphene's holes (1.2% off on average; 4 are EXAFS fits of N-doped carbon powders) and on adatoms' sites and magnetism (5 of 6 right, but not Co's site).", "known_errors": "The search can miss a lower path or minimum. A second one, with other random starts and twice the effort, moved 5 of 58 random cases' barriers by over 0.1 eV: one down by 0.4 eV (53%), and four up by 8 to 14%. Another learned potential led DFT to a barrier over 0.1 eV lower in 2 of 27 (by 4 to 5%), and to such a deeper minimum in 1 of 28 (by 7% of its binding). Cells about twice as large moved 10 barriers by 0.05 eV on average (1.5% of their mean, but 45% of the smallest), and their binding energies by up to 7%, though the cases that depend most on the k-mesh weren't among them. In 4 cases VASP, on the same structures, differed by up to 0.02 eV in the barrier (at most 8%) and up to 0.13 eV in the binding energy (29% of that one).", "definitions": "A minimum counts if the guest has pulled none of the sheet's atoms from its place, or else only where no other was found. A landing is the lowest such one that an atom dropped from that side relaxed into, which can lie within the sheet, or at which the proposed paths stopped at over 3.2 Å from the middle on that side, if the way from there has the same top. A barrier is the path's top over that landing, so it leaves out the energy to get away again afterwards. The binding energy is the free atom's and the empty sheet's, less that of the deepest minimum that counts, which needn't lie on the path. A height is over the sheet's middle plane, as that lies about the atom. The solid metal is fcc Ca. An atom is out of its place if it has lost over half of its bonds or, except at a landing, if the guest has taken its site. Such exchanges weren't searched for, and can lie much deeper.", "doubts": ["Some of these results are doubtful; see the notes after them."], "empty_sheet": {"cell": "In32Se32", "unstrained_lattice_constant_A": 4.007, "faces_are_alike": true, "widest_straight_channel_radius_to_the_nuclei_A": 2.31, "cell_moment_muB": {"r²SCAN+rVV10": 0.0, "HSE06+rVV10": 0.0, "rev-vdW-DF2": 0.0, "RPBE": 0.0}, "highest_filled_and_lowest_empty_level_from_the_upper_vacuum_eV": {"r²SCAN+rVV10": [-6.32, -4.19], "HSE06+rVV10": [-6.59, -4.11]}}, "free_atom_moment_muB": {"r²SCAN+rVV10": 0.0, "HSE06+rVV10": 0.0, "rev-vdW-DF2": 0.0, "RPBE": 0.0}, "outcome": "A trap lies on the path, out of which the atom has to climb about 1.9 eV in r²SCAN+rVV10, more than the barrier from above.", "energies": {"barrier_from_above_eV": {"r²SCAN+rVV10": 0.65, "HSE06+rVV10": 0.64, "rev-vdW-DF2": 0.79, "RPBE": 1.03}, "binding_energy_eV": {"r²SCAN+rVV10": 1.42, "HSE06+rVV10": 1.12, "rev-vdW-DF2": 1.65, "RPBE": 0.95}, "top_over_the_free_atom_eV": {"r²SCAN+rVV10": -0.77, "HSE06+rVV10": -0.48, "rev-vdW-DF2": -0.86, "RPBE": 0.09}, "deepest_minimum_over_the_solid_metal_eV": {"r²SCAN+rVV10": 0.82}, "top_over_the_solid_metal_eV": {"r²SCAN+rVV10": 1.47}}, "agreement": {"barrier_from_above": "The 4 functionals span 0.39 eV (60% of r²SCAN+rVV10's value), and agree on the sign.", "binding_energy": "The 4 functionals span 0.70 eV (49% of r²SCAN+rVV10's value), and agree on the sign.", "top_over_the_free_atom": "The 4 functionals span 0.95 eV (123% of r²SCAN+rVV10's value), and differ in sign."}, "landing_from_above": {"height_A": 4.22, "nearest_neighbours_A": {"Se": [2.77, 2.77, 2.77]}, "guest_hirshfeld_moment_muB": 0.0, "guest_bader_charge_e": 1.45, "largest_move_of_a_sheet_atom_A": 0.15, "cell_moment_muB": {"r²SCAN+rVV10": 0.0, "HSE06+rVV10": 0.0, "rev-vdW-DF2": 0.0, "RPBE": 0.0}, "about_the_moments": "On the finer k-mesh r²SCAN+rVV10 gives the cell 0.43 μB, so these moments, and the splitting of any levels, come partly from the coarser one.", "highest_filled_and_lowest_empty_level_from_the_upper_vacuum_eV": {"r²SCAN+rVV10": [-3.53, -3.02], "HSE06+rVV10": [-3.65, -3.06]}}, "top_of_the_path": {"height_A": -0.0, "nearest_neighbours_A": {"Se": [3.04, 3.04], "In": [3.07, 3.07, 3.14, 3.14, 3.21, 3.21]}, "guest_hirshfeld_moment_muB": 0.0, "guest_bader_charge_e": 1.41, "largest_move_of_a_sheet_atom_A": 0.63, "cell_moment_muB": {"r²SCAN+rVV10": 0.0, "HSE06+rVV10": 0.0, "rev-vdW-DF2": 0.0, "RPBE": 0.0}, "highest_filled_and_lowest_empty_level_from_the_upper_vacuum_eV": {"r²SCAN+rVV10": [-4.55, -4.06], "HSE06+rVV10": [-4.6, -4.01]}, "energy_of_bending_the_sheet_alone_eV": 2.42}, "lower_minimum_with_an_atom_of_the_sheet_out_of_its_place": {"under_the_deepest_that_counts_eV": 0.96, "height_A": 1.57, "from_the_axis_A": 2.31, "nearest_neighbours_A": {"Se": [2.81, 2.81, 2.81], "In": [3.02]}, "sheet_bonds_opened": ["In–In from 2.79 to 6.41 Å"]}, "path": {"about": "From above to below, in r²SCAN+rVV10, without the finer mesh. Energies count from the landing from above, and the images' include the smearing's entropy.", "steps": [{"minimum_eV": 0.0, "height_A": 4.22, "nearest_neighbours_A": {"Se": [2.77, 2.77, 2.77]}}, {"hop": "climbed", "top_eV": 0.96, "images_height_A": [4.22, 4.11, 3.93, 1.58, 0.89, 0.53, -0.0, -0.0], "images_eV": [0.0, 0.14, 0.25, -0.94, -0.9, 0.48, 0.96, 0.92], "images_cell_moment_muB": [0, 0, 0, 0, 0, 0, 0, 0], "its_dips_relaxed": [{"minimum_eV": -0.96, "height_A": 1.57, "nearest_neighbours_A": {"Se": [2.81, 2.81, 2.81], "In": [3.02]}}]}, {"minimum_eV": 0.92, "height_A": -0.0, "nearest_neighbours_A": {"In": [3.13, 3.13, 3.13, 3.13, 3.13, 3.14]}}, {"hop": "a copy of another by symmetry", "top_eV": 0.96, "images_height_A": [0.0, 0.0, -0.53, -0.89, -1.58, -3.93, -4.11, -4.22], "images_eV": [0.92, 0.96, 0.48, -0.9, -0.94, 0.25, 0.14, 0.0], "images_cell_moment_muB": [0, 0, 0, 0, 0, 0, 0, 0], "its_dips_relaxed": [{"minimum_eV": -0.96, "height_A": -1.57, "nearest_neighbours_A": {"Se": [2.81, 2.81, 2.81], "In": [3.02]}}]}, {"minimum_eV": 0.0, "height_A": -4.22, "nearest_neighbours_A": {"Se": [2.77, 2.77, 2.77]}}]}, "structures": {"about": "Cartesian positions in Å, from r²SCAN+rVV10, of the guest and of 24 of the sheet's atoms about its way.", "cell": [[16.03, 0.0, 0.0], [-8.015, 13.882, 0.0], [0.0, 0.0, 19.0]], "empty": ["In 0.00 2.31 1.39", "In 0.00 2.31 -1.39", "Se 2.00 1.16 2.67", "Se 2.00 1.16 -2.67", "Se 0.00 4.63 2.67", "Se 0.00 4.63 -2.67", "In 2.00 -1.16 1.39", "In 2.00 -1.16 -1.39", "Se 4.01 -2.31 2.67", "Se 4.01 -2.31 -2.67", "In 4.01 2.31 1.39", "In 4.01 2.31 -1.39", "Se -4.01 -2.31 2.67", "Se -4.01 -2.31 -2.67", "In -4.01 2.31 1.39", "In -4.01 2.31 -1.39", "Se -2.00 1.16 2.67", "Se -2.00 1.16 -2.67", "In 0.00 -4.63 1.39", "In 0.00 -4.63 -1.39", "In -2.00 -1.16 1.39", "In -2.00 -1.16 -1.39", "Se 0.00 -2.31 2.67", "Se 0.00 -2.31 -2.67"], "landing_from_above": ["Ca 0.00 0.00 4.14", "In 0.00 2.40 1.28", "In 0.00 2.33 -1.52", "Se 2.00 1.16 2.61", "Se 2.02 1.17 -2.72", "Se 0.00 4.61 2.70", "Se 0.00 4.67 -2.69", "In 2.08 -1.20 1.28", "In 2.02 -1.17 -1.51", "Se 3.99 -2.31 2.70", "Se 4.05 -2.34 -2.69", "In 4.13 2.38 1.36", "In 4.02 2.32 -1.44", "Se -4.00 -2.31 2.69", "Se -4.05 -2.34 -2.69", "In -4.13 2.38 1.37", "In -4.02 2.32 -1.43", "Se -2.00 1.15 2.61", "Se -2.02 1.17 -2.72", "In 0.00 -4.77 1.37", "In 0.00 -4.64 -1.44", "In -2.08 -1.20 1.28", "In -2.02 -1.17 -1.52", "Se 0.00 -2.31 2.61", "Se 0.00 -2.34 -2.72"], "top_of_the_path": ["Ca 0.20 -0.12 0.00", "In -0.04 2.68 1.40", "In -0.05 2.73 -1.45", "Se 1.92 1.04 2.23", "Se 1.88 1.21 -2.40", "Se 0.01 4.79 2.84", "Se -0.03 4.88 -2.86", "In 2.43 -1.61 1.49", "In 2.61 -1.30 -1.49", "Se 4.38 -2.47 3.00", "Se 4.33 -2.55 -3.00", "In 4.05 2.33 1.33", "In 4.04 2.37 -1.43", "Se -4.24 -2.41 2.86", "Se -4.15 -2.40 -2.84", "In -4.09 2.36 1.38", "In -4.09 2.36 -1.38", "Se -1.97 1.14 2.41", "Se -1.98 1.14 -2.41", "In -0.03 -4.68 1.43", "In 0.00 -4.67 -1.33", "In -2.39 -1.32 1.45", "In -2.34 -1.31 -1.40", "Se -0.11 -2.23 2.40", "Se 0.06 -2.18 -2.23"]}, "notes_on_the_results": {"doubts": ["The finer k-mesh moved r²SCAN+rVV10's binding energy from 2.07 to 1.42 eV, so it probably depends on the cell's size too. On that mesh the guest leaves a band partly filled, which at this coverage costs an energy that a lone atom wouldn't pay.", "The finer k-mesh moved r²SCAN+rVV10's barrier from 0.97 to 0.65 eV, so it probably depends on the cell's size too. On that mesh the guest leaves a band partly filled, which at this coverage costs an energy that a lone atom wouldn't pay."]}, "run_times": ["relaxation with r²SCAN+rVV10 in our DFT code (4 atoms): 9 s on 8 vCPUs (AMD EPYC).", "starting structures, relaxed by the learned potential PET-MAD-S 1.6 (64 atoms): 29 s on 4 vCPUs (AMD EPYC).", "r²SCAN+rVV10 relaxations in our DFT code, with searches for lower electronic states, 8 runs (64 to 65 atoms): 48 to 400 s each on 16 vCPUs (AMD EPYC, AMD EPYC 9755, Intel Xeon).", "a search for resting places and paths, by the learned potential PET-MAD-S 1.6 (65 atoms): 318 s on 8 vCPUs (AMD EPYC).", "r²SCAN+rVV10 climbing elastic band in our DFT code, with a search for lower electronic states at its top (65 atoms): 1,330 s on 16 vCPUs (AMD EPYC).", "single points in our DFT code, with searches for lower electronic states, by r²SCAN+rVV10, rev-vdW-DF2, RPBE, 4 runs (1 to 65 atoms): 50 to 719 s each on 16 vCPUs (AMD EPYC).", "HSE06+rVV10 single point in our DFT code, started from r²SCAN+rVV10's, with searches for lower electronic states, 3 runs (1 to 65 atoms): 21 to 36 s each on one H100.", "single points in our DFT code, with searches for lower electronic states, by r²SCAN+rVV10 (64 atoms): 33 s on 16 vCPUs (AMD EPYC).", "HSE06+rVV10 single point in our DFT code, started from r²SCAN+rVV10's, with searches for lower electronic states (64 atoms): 27 s on one H200.", "r²SCAN+rVV10 relaxation of the solid metal in our DFT code (1 atoms): 23 s on 8 vCPUs (AMD EPYC)."]}